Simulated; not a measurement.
{"formula": "Sn4BiSb", "space_group": "Pmmm", "property": "plasma frequency and Fermi velocity", "method": {"name": "r²SCAN+rVV10", "program": "The DFT code and BoltzTraP2 26.3.1", "known_error": "In our tests on 28 metals, its plasma frequencies missed the measured ones by 13% in the median and were mostly too high, most of all in the magnets Fe and FeSn, at 1.7 and 2.6 times the measured."}, "notes": ["BoltzTraP2 interpolated the bands from 6564 irreducible k-points. The sums over the Fermi surface are at 300 K, without spin–orbit coupling. The plasma frequency is Drude's, unscreened. All electrons are taken to have one mean free path λ, which isn't calculated. Correlations that make electrons heavier are left out."], "values": {"plasma_frequency_eV": 8.99, "rms_fermi_velocity_1e5_m_per_s": 13.3, "resistivity_times_mean_free_path_1e-16_ohm_m2": 8.45, "lowest_plasma_frequency_eV": 8.75, "highest_plasma_frequency_eV": 9.14, "resistivity_times_mean_free_path_along_best_axis_1e-16_ohm_m2": 8.18, "resistivity_times_mean_free_path_along_worst_axis_1e-16_ohm_m2": 8.91}, "structure": {"cell": {"a": 3.081, "b": 5.619, "c": 9.863}, "sites": [["Sn", "2q", 0, 0, 0.3385], ["Sn", "2r", 0, 0.5, 0.1754], ["Bi", "1a", 0, 0, 0], ["Sb", "1g", 0, 0.5, 0.5]], "relaxed_in": "r²SCAN+rVV10", "starting_structure": "a calculated one from the Alexandria database"}, "ground_state": {"method": "r²SCAN+rVV10", "program": "dft", "energy_above_hull_meV_per_atom": 115, "magnetic_order": "none"}, "notes_on_the_results": {"notes": ["The plasma frequency is 9.14 eV along a, 9.08 along b and 8.75 along c, with a root mean square of 8.99. On their own k-mesh, these sums have 0.50 states per eV and atom at the Fermi level.", "The resistivity times λ is 8.18 × 10⁻¹⁶ Ω m² along a, 8.31 along b and 8.91 along c, with a harmonic mean of 8.45.", "The remaining notes are on the crystal's structure and ground state.", "The crystal's relaxation began in space group P2/m with 6 atoms in the primitive cell, and ended within 0.03 Å of the higher symmetry of space group Pmmm."]}, "run_times": {"this_property": ["r²SCAN+rVV10 single point with band energies, 11 runs (6 atoms, 264 k-points): from 9 s (bands at 320 k-points) to 32 s (bands at 2,188 k-points) on 16 vCPUs (AMD EPYC), summing to 3.5 min.", "BoltzTraP2, band interpolation and Boltzmann transport, 4 runs (6 atoms): from 13 s (8 bands, 136 irreducible k-points) to 49 s (9 bands, 2,439 irreducible k-points) on 4 vCPUs, summing to 97 s.", "BoltzTraP2, band interpolation and Boltzmann transport (6 atoms, 9 bands, 6,564 irreducible k-points): 2.0 min on 32 vCPUs (Intel Xeon).", "Together these used 2.1 vCPU-hours."]}}